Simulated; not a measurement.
{"formula": "TiCu2Si2", "space_group": "I4/mmm", "property": "relaxed structure and formation energy", "method": {"name": "r²SCAN", "program": "dft", "known_error": "On alloys and other crystals with few anions or none in our tests, it missed measured formation enthalpies by 0.05 eV per atom and volumes by 1.5% on average. Its competing phases and elements may have used any of our builds. Put on one zero, their energies agreed within 0.13 meV per atom in nine of ten, but about one magnetic run in fifty ended in another state."}, "notes": ["A learned potential took the relaxation's first steps, and DFT finished it. No distortion of lower symmetry was looked for, except any that an order of spins or orbitals brings, so the crystal may be unstable against one.", "The hull is built from a list of measured and predicted phases of these elements, in the same method. Most of those were relaxed by a learned potential and then loosely by DFT, which in a few left the potential's cell as it was.", "In our tests the cohesive energies of 22 transition metals missed by 0.4 eV per atom on average, and a compound carries its elements' errors in proportion.", "The states at the Fermi level are averaged over about 0.1 eV.", "The formation energy is relative to ω-Ti (lower in r²SCAN than its usual form), fcc Cu and diamond Si.", "Our list of phases has no other structure of this formula, so none was compared."], "values": {"formation_energy_eV_per_atom": -0.299, "energy_above_hull_meV_per_atom": 67, "cohesive_energy_eV_per_atom": 4.66, "band_gap_eV": 0.0, "states_at_fermi_level_per_eV_per_atom": 0.22, "unenhanced_sommerfeld_coefficient_mJ_per_K2_per_mol_of_atoms": 0.52, "density_g_per_cm3": 5.71, "volume_Å3_per_atom": 13.43, "magnetic_order": "none", "dimensions_of_bonding": 3, "is_polar": false, "nearest_neighbours_Å": {"Si–Si": 2.23, "Cu–Si": 2.33, "Ti–Si": 2.78}, "neighbours": {"Ti": "8 Si at 2.78 Å and 8 Cu at 3.16 Å", "Cu": "4 Si at 2.33 Å, 4 Cu at 2.54 Å and 4 Ti at 3.16 Å", "Si": "1 Si at 2.23 Å, 4 Cu at 2.33 Å and 4 Ti at 2.78 Å"}, "shortest_distances_of_other_pairs_Å": {"Ti–Ti": 3.6}, "lowest_mixture_of_other_formulas": [{"formula": "TiCuSi2", "space_group": "P4/nmm", "share_of_atoms": 0.6, "formation_energy_eV_per_atom": -0.435, "structure_is_by_analogy": true}, {"formula": "Cu4Si", "space_group": "P2_13", "share_of_atoms": 0.25, "formation_energy_eV_per_atom": -0.081, "structure_is_from": "our own calculations"}, {"formula": "TiCuSi", "space_group": "Pnma", "share_of_atoms": 0.15, "formation_energy_eV_per_atom": -0.57, "structure_is_from": "the Materials Project"}], "energy_above_that_mixture_meV_per_atom": 67}, "structure": {"cell": {"a": 3.596, "c": 10.386}, "sites": [["Ti", "2a", 0, 0, 0], ["Cu", "4d", 0, 0.5, 0.25], ["Si", "4e", 0, 0, 0.3926]], "relaxed_in": "r²SCAN", "before_relaxation": {"source": "a calculated one from the Alexandria database", "space_group": "I4/mmm", "cell": {"a": 3.612, "c": 10.522}, "sites": [["Ti", "2a", 0, 0, 0], ["Cu", "4d", 0, 0.5, 0.25], ["Si", "4e", 0, 0, 0.3935]]}}, "notes_on_the_results": {"notes": ["No lower state came from starting with parallel or opposed spins. The first, coarse run had moments, which died in the relaxation.", "It has no gap, as the valence and conduction bands overlap, by at least 0.50 eV."]}, "run_times": {"relaxation_and_ground_state": ["The learned potential PET-MAD, first guess at the structure, which DFT may not use (5 atoms): 13 s on 4 vCPUs (AMD EPYC).", "r²SCAN single point, 9 runs: from 3 s (5 atoms, 512 k-points, light settings) to 16 s (10 atoms, 256 k-points, spin-polarised, light settings) on 4 vCPUs (Intel Xeon), summing to 77 s.", "r²SCAN single point (10 atoms, 288 k-points, spin-polarised, light settings): 20 s on 16 vCPUs (Intel Xeon).", "r²SCAN relaxation, 2 runs (5 atoms, 576 k-points, spin-polarised, 6 steps): 20 to 47 s each on 4 vCPUs (Intel Xeon).", "r²SCAN single point with band energies, 3 runs (5 atoms, 800 k-points): from 9 s (bands at 7 k-points) to 33 s (bands at 284 k-points) on 4 vCPUs (Intel Xeon), summing to 52 s.", "r²SCAN single point with band energies (5 atoms, 800 k-points, bands at 862 k-points): 22 s on 16 vCPUs (Intel Xeon).", "Together these used 25 vCPU-minutes."]}}